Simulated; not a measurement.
{"formula": "Rb3CuBr5", "space_group": "I422", "property": "a calculation that gave no result", "of": {"calculation": "magnetocrystalline anisotropy", "settings": {"functional": "r2SCAN", "self-consistent": false}}, "method": {"name": "magnetocrystalline anisotropy, for the crystal as relaxed in r²SCAN+U+rVV10 (U = 3 eV on Cu)", "program": "dft"}, "notes": ["The remaining notes are on the crystal's structure and ground state.", "In our tests on five chlorides and bromides, the gap in r²SCAN with a U was up to 1.5 eV too narrow.", "r²SCAN+U+rVV10 can choose the wrong magnetic order, or give one to a crystal that really has none.", "With a U, an order of the d orbitals can distort a crystal far more than it really does."], "caution": "The crystal's structure or ground state is in some doubt; see the notes after the results.", "structure": {"cell": {"a": 8.967, "c": 15.125}, "sites": [["Rb", "2a", 0, 0, 0], ["Rb", "2b", 0, 0, 0.5], ["Rb", "8j", 0.1587, 0.6587, 0.25], ["Cu", "4c", 0, 0.5, 0], ["Br", "4e", 0, 0, 0.2706], ["Br", "16k", 0.1277, 0.3391, 0.0994]], "relaxed_in": "r²SCAN+U+rVV10 (U = 3 eV on Cu)", "starting_structure": "a calculated one from the Alexandria database"}, "ground_state": {"method": "r²SCAN+U+rVV10", "program": "dft", "energy_above_hull_meV_per_atom": 9, "magnetic_order": "ferromagnetic", "kind_of_order_is_decided_in_this_method": false}, "notes_on_the_results": {"notes": ["The anisotropy is not settled, since the spins' response to spin–orbit coupling could not be solved in second variation. Self-consistent runs, which don't need that response, weren't made.", "The remaining notes are on the crystal's structure and ground state.", "The crystal's relaxation began in space group I4/mcm with 18 atoms in the primitive cell, and didn't keep that symmetry.", "The magnetic order is undecided, since the lowest states are too close to rank with confidence."]}, "run_times": {"this_calculation": ["r²SCAN single point with force-theorem magnetic anisotropy, stopped by an error (18 atoms, 3×3×3 k-mesh, spin-polarised): 96 s on 16 vCPUs (Intel Xeon).", "r²SCAN single point (18 atoms, 3×3×3 k-mesh, spin-polarised): 92 s on 4 vCPUs (Intel Xeon).", "pymatgen, Ewald sums of magnetic dipoles: 1 s on 4 vCPUs (Intel Xeon).", "Together these used 32 vCPU-minutes."]}}